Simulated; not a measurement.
{"formula": "BaAu6Sn4", "space_group": "P-6", "property": "relaxed structure and formation energy", "method": {"name": "r²SCAN", "program": "dft", "known_error": "On alloys and other crystals with few anions or none in our tests, it missed measured formation enthalpies by 0.05 eV per atom and volumes by 1.5% on average. Its competing phases and elements may have used any of our builds. Put on one zero, their energies agreed within 0.13 meV per atom in nine of ten, but about one magnetic run in fifty ended in another state."}, "notes": ["A learned potential took the relaxation's first steps, and DFT finished it. No distortion of lower symmetry was looked for, except any that an order of spins or orbitals brings, so the crystal may be unstable against one.", "The values with spin–orbit coupling rest on a further run, with no atom moved. All the others leave it out.", "The hull is built from a list of measured and predicted phases of these elements, in the same method. Most of those were relaxed by a learned potential and then loosely by DFT, which in a few left the potential's cell as it was.", "In our tests the cohesive energies of 22 transition metals missed by 0.4 eV per atom on average, and a compound carries its elements' errors in proportion.", "The states at the Fermi level are averaged over about 0.1 eV.", "A label such as Au1 counts that element's sites, in the structure's order.", "The formation energy is relative to bcc Ba, fcc Au and grey Sn.", "Our list of phases has no other structure of this formula, so none was compared.", "r²SCAN puts grey tin, the reference for Sn, about 0.1 eV per atom too far below white tin, the metal (against the real difference in Mehl et al., arXiv:2010.07168). So a metal's formation energy can be about 0.1 eV too high for each Sn atom, as our fit to measured intermetallics also finds, with a wide scatter. That changes its energy above the hull only where elemental Sn is a competing phase."], "caution": "Some of these results are doubtful; see the notes after them.", "structure": {"cell": {"a": 8.052, "c": 4.711}, "sites": [["Ba", "1a", 0, 0, 0], ["Au", "3j", 0.5316, 0.0898, 0], ["Au", "3k", 0.0671, 0.3552, 0.5], ["Sn", "1c", "1/3", "2/3", 0], ["Sn", "3k", 0.3753, 0.3113, 0.5]], "relaxed_in": "r²SCAN", "before_relaxation": {"source": "a calculated one from the Alexandria database", "space_group": "P-6", "cell": {"a": 8.089, "c": 4.745}, "sites": [["Ba", "1a", 0, 0, 0], ["Au", "3j", 0.518, 0.0895, 0], ["Au", "3k", 0.0853, 0.362, 0.5], ["Sn", "1c", "1/3", "2/3", 0], ["Sn", "3k", 0.3881, 0.3052, 0.5]]}}, "values": {"formation_energy_eV_per_atom": -0.309, "energy_above_hull_meV_per_atom": 41, "cohesive_energy_eV_per_atom": 3.55, "band_gap_eV": 0.0, "states_at_fermi_level_per_eV_per_atom": 0.3, "unenhanced_sommerfeld_coefficient_mJ_per_K2_per_mol_of_atoms": 0.72, "density_g_per_cm3": 11.26, "volume_Å3_per_atom": 24.05, "magnetic_order": "none", "formation_energy_with_spin_orbit_eV_per_atom": -0.309, "band_gap_with_spin_orbit_eV": 0.0, "states_at_fermi_level_with_spin_orbit_per_eV_per_atom": 0.32, "dimensions_of_bonding": 3, "is_polar": false, "nearest_neighbours_Å": {"Au–Sn": 2.68, "Ba–Au": 3.53}, "neighbours": {"Ba": "9 Au (6 at 3.53 and 3 at 3.97 Å) and 6 Sn at 3.66 Å", "Au1": "3 Sn (2 at 2.73 and 1 at 2.95 Å), 4 Au (2 at 2.92 and 2 at 2.95 Å) and 1 Ba at 3.97 Å [2 more Sn at 3.54 Å]", "Au2": "5 Sn (3 at 2.68 to 2.85 and 2 at 3.33 Å), 2 Au at 2.92 Å and 2 Ba at 3.53 Å", "Sn1": "9 Au (3 at 2.95 and 6 at 3.33 Å)", "Sn2": "5 Au at 2.68 to 2.85 Å and 2 Ba at 3.66 Å [2 more Au at 3.54 Å]"}, "shortest_distances_of_other_pairs_Å": {"Sn–Sn": 3.85}, "lowest_mixture_of_other_formulas": [{"formula": "BaAu5Sn2", "space_group": "Pnma", "share_of_atoms": 0.485, "formation_energy_eV_per_atom": -0.424, "structure_is_by_analogy": true}, {"formula": "AuSn", "space_group": "P6_3/mmc", "share_of_atoms": 0.364, "formation_energy_eV_per_atom": -0.13, "structure_is_from": "the Materials Project"}, {"formula": "BaAu2Sn2", "space_group": "P4/nmm", "share_of_atoms": 0.151, "formation_energy_eV_per_atom": -0.641}], "energy_above_that_mixture_meV_per_atom": 41}, "notes_on_the_results": {"notes": ["In a separate calculation of its elastic constants at 0 K, a strain lowered the structure's energy, so it came out mechanically unstable. These values are for it undistorted.", "No lower state came from starting with parallel spins."]}, "run_times": {"relaxation_and_ground_state": ["The learned potential PET-MAD, first guess at the structure, which DFT may not use (11 atoms): 9 s on 4 vCPUs (AMD EPYC).", "r²SCAN single point, 5 runs (11 atoms): from 18 s (200 k-points, light settings) to 45 s (490 k-points) on 4 vCPUs (AMD EPYC), summing to 2.4 min.", "r²SCAN relaxation, 2 runs (11 atoms): 21 s (200 k-points, 7 steps) and 28 s (490 k-points, 5 steps) on 16 vCPUs (AMD EPYC).", "r²SCAN single point with band energies (11 atoms, 225 k-points, bands at 108 k-points): 20 s on 16 vCPUs (AMD EPYC).", "r²SCAN single point with density of states (11 atoms, 96 k-points, 768-point k-mesh for the density of states): 12 s on 16 vCPUs (AMD EPYC).", "r²SCAN+SOC single point with density of states (11 atoms, 96 k-points, 768-point k-mesh for the density of states): 46 s on 16 vCPUs (AMD EPYC).", "Together these used 44 vCPU-minutes."]}}